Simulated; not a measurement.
{"formula": "Mg2Pd6B", "space_group": "Fm-3m", "property": "orbital make-up of the electronic states", "method": {"name": "r²SCAN, with Löwdin's projections of the states", "program": "our DFT code", "known_error": "In our tests on 61 crystals, our DFT code and VASP agreed within 0.05 eV on a centre and 1 point on a share nine times in ten, but another choice of orbitals often changes a share by 10 to 60% of itself, and typically moves a centre by 0.1 eV, or by 0.3 for an early metal's d and 0.7 for a metal's p."}, "notes": ["Our DFT code projects the states on free atoms' orbitals, made orthogonal by Löwdin's method, and our own script averages over energy, so counts and shares are approximate.", "A shell's centre is the mean energy of the middle 80% of its filled states, over all its element's atoms, and its marks are the means around their 10% and 90% points. Its count includes its share of the bonds, so a formally empty shell has one too.", "Energies are from the Fermi level, and states are counted down to −12 eV, or −17 for B 2p. A shell may have gaps between its marks, so its centre is a mean and needn't be a level. Weight in a distant band can pull a mark far out, and the centre too.", "Densities of states are of both spins, and are converged to about 5%, except beside narrow peaks and in dips. Those at the Fermi level are averaged over about 0.1 eV, so beside a steep edge they take in its tail."], "caution": "Some of these results are doubtful; see the notes after them.", "values": {"filled_shells": {"Pd 4d": {"electrons_per_atom": 9.4, "centre_eV": -2.76, "lower_mark_eV": -4.8, "upper_mark_eV": -1.0}, "B 2p": {"electrons_per_atom": 2.3, "centre_eV": -4.89, "lower_mark_eV": -6.1, "upper_mark_eV": -1.3}}, "states_at_the_fermi_level_per_eV_per_atom": 0.25, "mean_states_per_eV_per_atom_in_ranges_from_the_fermi_level": {"−1.5 to 0 eV": 0.88, "−0.3 to 0 eV": 0.46, "0 to 0.3 eV": 0.18, "0 to 1.5 eV": 0.21}, "shares_at_the_fermi_level_percent": {"Pd 4d": 35, "B 2p": 10, "the rest": 55}, "states_at_the_fermi_level_per_eV_per_atom_of_its_element": {"Pd 4d": 0.13, "B 2p": 0.23}}, "structure": {"cell": {"a": 8.055}, "sites": [["Mg", "8c", 0.25, 0.25, 0.25], ["Pd", "24e", 0.2563, 0, 0], ["B", "4a", 0, 0, 0]], "relaxed_in": "r²SCAN", "starting_structure": "a calculated one from the Alexandria database"}, "ground_state": {"method": "r²SCAN", "program": "our DFT code", "energy_above_hull_meV_per_atom": 0, "magnetic_order": "none"}, "notes_on_the_results": {"notes": ["Within 1.5 eV of the Fermi level the density of states, per eV and atom and averaged over about 0.1 eV, is highest (1.94) at the lower end of that range. Within 1.5 eV of the Fermi level it is lowest (0.094) at +0.75 eV.", "The rest of the states lies in shells that aren't named, such as most elements' outer s, or in no orbital, as between the atoms. At the Fermi level it is so large that the named shells are a poor description. Most metals' empty p shells aren't projected on, so their neighbours' counts and shares take in part of that weight."]}, "run_times": {"this_property": ["Our DFT code, r²SCAN single point with density of states (9 atoms, 8×8×8 k-mesh, 14×14×14 k-mesh for the density of states): 23 s on 4 vCPUs (AMD EPYC)."]}}